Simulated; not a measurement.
{"formula": "Cr(NH3)F3", "space_group": "Aem2", "property": "electric field gradients and quadrupole couplings", "method": {"name": "r²SCAN+U+rVV10 (U = 1 eV on Cr)", "program": "dft", "known_error": "In our tests on 74 crystals, none a known magnet or with a U, 83 quadrupole couplings lay typically 10% from the measured ones, but small ones can be far off, and in four salts with nearly degenerate d orbitals Fe's Mössbauer splittings were mostly 1.6 to 3 times too large."}, "notes": ["The gradients are for atoms at rest. Vzz is the tensor's principal value of largest size. A coupling is the size of eQVzz/h, for the isotope's tabulated quadrupole moment Q (Stone, IAEA, INDC(NDS)-0833, 2021). A site's number counts its element's sites in the structure's order.", "The gradients are those of the magnetic state, whose order, uneven filling of the orbitals or slight distortion can give a site a gradient or an asymmetry that the structure's symmetry forbids. Where it makes a site's atoms differ, the largest is given. An NQR line leaves out the hyperfine field of that order, which would split it.", "Our tests had no ²H, and no ¹⁴N in a molecule. Where water or a CH₃, NH₃ or NH₄ group turns, a measured coupling is an average, and can be far smaller.", "The remaining notes are on the crystal's structure and ground state.", "In our tests on five chlorides and bromides, the gap in r²SCAN with a U was up to 1.5 eV too narrow. We have tested no fluoride, whose gap may be several eV too narrow.", "r²SCAN+U+rVV10 can choose the wrong magnetic order, or give one to a crystal that really has none."], "structure": {"cell": {"a": 5.37, "b": 5.388, "c": 9.885}, "sites": [["Cr", "4c", 0.2482, 0.25, 0], ["N", "4c", 0.3057, 0.25, 0.2042], ["H", "4c", 0.4894, 0.25, 0.2318], ["H", "8d", 0.2249, 0.0975, 0.2472], ["F", "4a", 0, 0, 0.0255], ["F", "4b", 0.5, 0, 0.477], ["F", "4c", 0.1934, 0.25, 0.8109]], "relaxed_in": "r²SCAN+U+rVV10 (U = 1 eV on Cr)", "starting_structure": "a guess, made by putting other elements into another crystal's structure, and relaxing or resizing it with learned potentials"}, "values": {"sites": {"Cr": {"Vzz_1e21_V_per_m2": -5.96, "asymmetry": 0.03, "isotope": "53Cr", "quadrupole_coupling_size_MHz": 21.6, "highest_NQR_line_MHz": 10.8}, "N": {"Vzz_1e21_V_per_m2": -4.17, "asymmetry": 0.01, "Vzz_axis": "at 68° to the line to its nearest atom, an H", "isotope": "14N", "quadrupole_coupling_size_MHz": 2.06, "highest_NQR_line_MHz": 1.55}, "H1": {"Vzz_1e21_V_per_m2": 3.13, "asymmetry": 0.08, "isotope": "2H", "quadrupole_coupling_size_MHz": 0.217, "highest_NQR_line_MHz": 0.167}, "H2": {"Vzz_1e21_V_per_m2": 3.24, "asymmetry": 0.05, "isotope": "2H", "quadrupole_coupling_size_MHz": 0.224, "highest_NQR_line_MHz": 0.171}, "F1": {"Vzz_1e21_V_per_m2": 13.8, "asymmetry": 0.02}, "F2": {"Vzz_1e21_V_per_m2": 13.5, "asymmetry": 0.07}, "F3": {"Vzz_1e21_V_per_m2": 7.32, "asymmetry": 0.14}}}, "ground_state": {"method": "r²SCAN+U+rVV10", "program": "dft", "energy_above_hull_meV_per_atom": 0, "magnetic_order": "antiferromagnetic"}, "notes_on_the_results": {"notes": ["Among the atoms of N, Vzz lies along 2 different directions.", "By Löwdin's projections, N's p orbital along the axis of Vzz holds 1.62 electrons, and the two across it 1.37 each on average. These counts move charge from anions to cations, so they compare only between sites with like neighbours, and to about 0.03 electron. In our tests such counts followed large changes of a gradient, but not always those of about 10%."]}, "run_times": {"this_property": ["r²SCAN+U+rVV10 single point with electric field gradients (16 atoms, 256 k-points, spin-polarised): 31 s on 16 vCPUs (Intel Xeon).", "r²SCAN+U+rVV10 single point (16 atoms, 256 k-points, spin-polarised): 43 s on 16 vCPUs (Intel Xeon).", "Together these used 20 vCPU-minutes."]}}